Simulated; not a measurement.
{"formula": "C12H7ClFN3", "space_group": "P-1", "property": "electric field gradients and quadrupole couplings", "method": {"name": "r²SCAN+rVV10", "program": "dft", "known_error": "In our tests on 74 crystals, 83 quadrupole couplings of various elements lay typically 10% from the measured ones, and within 25% four times in five, though small ones can be far off."}, "notes": ["The gradients are for atoms at rest. Vzz is the tensor's principal value of largest size. A coupling is the size of eQVzz/h, for the isotope's tabulated quadrupole moment Q (Stone, IAEA, INDC(NDS)-0833, 2021). A site's number counts its element's sites in the structure's order.", "Our tests had no ²H, and no ¹⁴N in a molecule. Where water or a CH₃, NH₃ or NH₄ group turns, a measured coupling is an average, and can be far smaller.", "The remaining notes are on the crystal's structure and ground state.", "In a crystal of molecules, the gap in r²SCAN+rVV10 was typically 35 to 45% narrower than by G₀W₀ in our tests."], "caution": "Some of these results are doubtful; see the notes after them.", "values": {"sites": {"C1": {"Vzz_1e21_V_per_m2": 1.68, "asymmetry": 0.99}, "C2": {"Vzz_1e21_V_per_m2": 2.09, "asymmetry": 0.64}, "C3": {"Vzz_1e21_V_per_m2": 2.3, "asymmetry": 0.21}, "C4": {"Vzz_1e21_V_per_m2": 2.24, "asymmetry": 0.45}, "C5": {"Vzz_1e21_V_per_m2": 2.93, "asymmetry": 0.04}, "C6": {"Vzz_1e21_V_per_m2": -2.46, "asymmetry": 0.51}, "C7": {"Vzz_1e21_V_per_m2": -4.51, "asymmetry": 0.86}, "C8": {"Vzz_1e21_V_per_m2": -2.52, "asymmetry": 0.64}, "C9": {"Vzz_1e21_V_per_m2": 2.14, "asymmetry": 0.95}, "C10": {"Vzz_1e21_V_per_m2": 3.56, "asymmetry": 0.27}, "C11": {"Vzz_1e21_V_per_m2": 2.97, "asymmetry": 0.03}, "C12": {"Vzz_1e21_V_per_m2": 2.28, "asymmetry": 0.24}, "H1": {"Vzz_1e21_V_per_m2": 2.89, "asymmetry": 0.08, "isotope": "2H", "quadrupole_coupling_size_MHz": 0.2, "highest_NQR_line_MHz": 0.154}, "H2": {"Vzz_1e21_V_per_m2": 2.91, "asymmetry": 0.06, "isotope": "2H", "quadrupole_coupling_size_MHz": 0.201, "highest_NQR_line_MHz": 0.154}, "H3": {"Vzz_1e21_V_per_m2": 2.81, "asymmetry": 0.07, "isotope": "2H", "quadrupole_coupling_size_MHz": 0.194, "highest_NQR_line_MHz": 0.149}, "H4": {"Vzz_1e21_V_per_m2": 2.95, "asymmetry": 0.12, "isotope": "2H", "quadrupole_coupling_size_MHz": 0.204, "highest_NQR_line_MHz": 0.159}, "H5": {"Vzz_1e21_V_per_m2": 2.67, "asymmetry": 0.06, "isotope": "2H", "quadrupole_coupling_size_MHz": 0.184, "highest_NQR_line_MHz": 0.141}, "H6": {"Vzz_1e21_V_per_m2": 2.9, "asymmetry": 0.04, "isotope": "2H", "quadrupole_coupling_size_MHz": 0.2, "highest_NQR_line_MHz": 0.152}, "H7": {"Vzz_1e21_V_per_m2": 2.9, "asymmetry": 0.06, "isotope": "2H", "quadrupole_coupling_size_MHz": 0.2, "highest_NQR_line_MHz": 0.153}, "N1": {"Vzz_1e21_V_per_m2": 4.75, "asymmetry": 0.9, "isotope": "14N", "quadrupole_coupling_size_MHz": 2.35, "highest_NQR_line_MHz": 2.29}, "N2": {"Vzz_1e21_V_per_m2": -6.98, "asymmetry": 0.31, "isotope": "14N", "quadrupole_coupling_size_MHz": 3.45, "highest_NQR_line_MHz": 2.85}, "N3": {"Vzz_1e21_V_per_m2": -9.08, "asymmetry": 0.85, "isotope": "14N", "quadrupole_coupling_size_MHz": 4.49, "highest_NQR_line_MHz": 4.33}, "Cl": {"Vzz_1e21_V_per_m2": 35.7, "asymmetry": 0.14, "Vzz_axis": "towards a neighbouring C", "isotope": "35Cl", "quadrupole_coupling_size_MHz": 70.6, "highest_NQR_line_MHz": 35.4}, "F": {"Vzz_1e21_V_per_m2": 27.1, "asymmetry": 0.19}}}, "structure": {"cell": {"a": 5.546, "b": 7.409, "c": 12.956, "alpha": 106.97, "beta": 89.47, "gamma": 101.39}, "sites": [["C", "2i", 0.0359, 0.2393, 0.114], ["C", "2i", 0.0616, 0.324, 0.7881], ["C", "2i", 0.0652, 0.836, 0.6127], ["C", "2i", 0.0791, 0.2382, 0.2244], ["C", "2i", 0.1091, 0.8383, 0.7184], ["C", "2i", 0.1194, 0.3032, 0.9648], ["C", "2i", 0.1692, 0.2429, 0.4343], ["C", "2i", 0.1839, 0.7715, 0.2099], ["C", "2i", 0.1823, 0.8306, 0.9496], ["C", "2i", 0.2158, 0.3619, 0.8772], ["C", "2i", 0.3142, 0.3155, 0.2751], ["C", "2i", 0.361, 0.3186, 0.3805], ["H", "2i", 0.1217, 0.3651, 0.7171], ["H", "2i", 0.2078, 0.8964, 0.5675], ["H", "2i", 0.2914, 0.9028, 0.7567], ["H", "2i", 0.3636, 0.9004, 0.9354], ["H", "2i", 0.4061, 0.4378, 0.8831], ["H", "2i", 0.4607, 0.3723, 0.2304], ["H", "2i", 0.5427, 0.3756, 0.4199], ["N", "2i", 0.1288, 0.7902, 0.0442], ["N", "2i", 0.2193, 0.3208, 0.0607], ["N", "2i", 0.2845, 0.8304, 0.1305], ["Cl", "2i", 0.3782, 0.8138, 0.3218], ["F", "2i", 0.2149, 0.2426, 0.5368]], "relaxed_in": "r²SCAN+rVV10", "starting_structure": "a measured one from the Crystallography Open Database"}, "ground_state": {"method": "r²SCAN+rVV10", "program": "dft", "energy_above_hull_meV_per_atom": 350, "magnetic_order": "none"}, "notes_on_the_results": {"notes": ["By Löwdin's projections, Cl's p orbital along the axis of Vzz holds 1.26 electrons, and the two across it 1.93 each on average. These counts move charge from anions to cations, so they compare only between sites with like neighbours, and to about 0.03 electron. In our tests such counts followed large changes of a gradient, but not always those of about 10%.", "Where the asymmetry is near 1, Vzz's sign and axis say little.", "The remaining notes are on the crystal's structure and ground state.", "Its volume ends 7% smaller than in the measured structure from which it began. The calculation leaves out thermal and zero-point expansion."]}, "run_times": {"this_property": ["r²SCAN+rVV10 single point with electric field gradients (48 atoms, 100 k-points): 20 s on 16 vCPUs (AMD EPYC).", "r²SCAN+rVV10 single point (48 atoms, 100 k-points): 43 s on 16 vCPUs (AMD EPYC).", "Together these used 17 vCPU-minutes."]}}